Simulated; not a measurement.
{"formula": "Y6GeBi2Te3", "space_group": "C2/m", "property": "orbital make-up of the electronic states", "method": {"name": "r²SCAN+rVV10, with Löwdin's projections of the states", "program": "our DFT code", "known_error": "In our tests on 61 crystals, our DFT code and VASP agreed within 0.05 eV on a centre and 1 point on a share nine times in ten, but another choice of orbitals often changes a share by 10 to 60% of itself, and typically moves a centre by 0.1 eV, or by 0.3 for an early metal's d and 0.7 for a metal's p."}, "notes": ["Our DFT code projects the states on free atoms' orbitals, made orthogonal by Löwdin's method, and our own script averages over energy, so counts and shares are approximate.", "A shell's centre is the mean energy of the middle 80% of its filled states, over all its element's atoms, and its marks are the means around their 10% and 90% points. Its count includes its share of the bonds, so a formally empty shell has one too.", "Energies are from the Fermi level, and states are counted down to −17 eV. A shell may have gaps between its marks, so its centre is a mean and needn't be a level. Weight in a distant band can pull a mark far out, and the centre too.", "Densities of states are of both spins, and are converged to about 5%, except beside narrow peaks and in dips. Those at the Fermi level are averaged over about 0.1 eV, so beside a steep edge they take in its tail.", "The rest of the states lies in shells that aren't named, such as most elements' outer s, or in no orbital, as between the atoms. Most metals' empty p shells aren't projected on, so their neighbours' counts and shares take in part of that weight.", "The d shell of Y is wide enough to take in part of the neighbours' states, so its weight in the filled states and at the Fermi level can be too high.", "These states are calculated without spin–orbit coupling, which would split Bi 6p and Te 5p."], "structure": {"cell": {"a": 19.007, "b": 4.339, "c": 8.736, "beta": 103.05}, "sites": [["Y", "4i", 0.1538, 0, 0.0782], ["Y", "4i", 0.1657, 0, 0.5809], ["Y", "4i", 0.4995, 0, 0.2228], ["Ge", "2a", 0, 0, 0], ["Bi", "4i", 0.3331, 0, 0.6666], ["Te", "2c", 0, 0, 0.5], ["Te", "4i", 0.3296, 0, 0.1646]], "relaxed_in": "r²SCAN+rVV10", "starting_structure": "a calculated one from the Alexandria database"}, "values": {"filled_shells": {"Y 4d": {"electrons_per_atom": 2.0, "centre_eV": null, "lower_mark_eV": null, "upper_mark_eV": -0.7}, "Ge 4s": {"electrons_per_atom": 1.4, "centre_eV": -8.49, "lower_mark_eV": -8.7, "upper_mark_eV": -7.7}, "Ge 4p": {"electrons_per_atom": 3.3, "centre_eV": -2.07, "lower_mark_eV": -3.5, "upper_mark_eV": -1.5}, "Bi 6s": {"electrons_per_atom": 1.6, "centre_eV": -11.44, "lower_mark_eV": -11.7, "upper_mark_eV": -11.0}, "Bi 6p": {"electrons_per_atom": 3.9, "centre_eV": -2.83, "lower_mark_eV": -4.5, "upper_mark_eV": -1.8}, "Te 5s": {"electrons_per_atom": 1.6, "centre_eV": -12.57, "lower_mark_eV": -12.9, "upper_mark_eV": -12.0}, "Te 5p": {"electrons_per_atom": 4.6, "centre_eV": -4.25, "lower_mark_eV": -5.3, "upper_mark_eV": -2.8}}, "states_at_the_fermi_level_per_eV_per_atom": 0.33, "mean_states_per_eV_per_atom_in_ranges_from_the_fermi_level": {"−1.5 to 0 eV": 0.16, "−0.3 to 0 eV": 0.28, "0 to 0.3 eV": 0.36, "0 to 1.5 eV": 0.61}, "shares_at_the_fermi_level_percent": {"Y 4d": 83, "Te 5p": 5, "Bi 6p": 5, "Ge 4p": 2, "the rest": 5}, "states_at_the_fermi_level_per_eV_per_atom_of_its_element": {"Y 4d": 0.55, "Ge 4s": 0.002, "Ge 4p": 0.067, "Bi 6s": 0.003, "Bi 6p": 0.092, "Te 5s": 0.003, "Te 5p": 0.065}}, "ground_state": {"method": "r²SCAN+rVV10", "program": "our DFT code", "energy_above_hull_meV_per_atom": 13, "magnetic_order": "none"}, "notes_on_the_results": {"notes": ["Part of Y 4d lies far down, among the s bands, which pull its lower mark down to −8.6 eV, and can pull its centre too, which comes out at −3.08 eV, so neither is given as a value.", "Within 1.5 eV of the Fermi level the density of states, per eV and atom and averaged over about 0.1 eV, is highest (1.03) at the upper end of that range. Within 1.5 eV of the Fermi level it is lowest (0.064) at −1.00 eV."]}, "run_times": {"this_property": ["Our DFT code, r²SCAN+rVV10 single point with density of states (12 atoms, 324 k-points, 2,048-point k-mesh for the density of states): 1.9 min on 16 vCPUs (AMD EPYC)."]}}